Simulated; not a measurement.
{"formula": "WB2", "space_group": "R-3m", "property": "optical response and colour of a metal", "method": {"name": "r²SCAN", "program": "dft", "known_error": "In our tests on 21 metals, its reflectance near 633 nm missed the measured one by 4 percentage points in the median, but by 19 to 28 in copper, TiN and AuAl₂, and in an earlier test by 38 in VN."}, "notes": ["The spectrum is that of independent particles, without local fields or spin–orbit coupling. The free electrons' damping isn't calculated, but taken as 0.1 eV. The transitions between bands are smeared by 0.1 eV, and their lifetimes, which would smooth peaks and dips, are left out.", "A reflectance is a flat surface's at normal incidence, and the colour is that of its mirror reflection in daylight. They and ε are means over polarisations. The film is free-standing and has that mean ε, and the sunlight is AM1.5G. The sphere is far smaller than the wavelength, and a value for a range is a mean over photon energy. The dip is the lowest clear local minimum from 390 to 750 nm, and its place is only rough.", "The lowest plasmon is taken as the first energy at which ε₁ rises through zero with an ε₂ under 2, or under 5 if that zero is sharp."], "values": {"unscreened_plasma_energy_of_free_electrons_eV": 6.8, "least_unscreened_plasma_energy_over_polarisations_eV": 6.14, "polarisation_of_plasmon_and_onset": "along c", "lowest_plasmon_eV": null, "interband_onset_eV": null, "reflectance_percent": {"450 nm": 46, "550 nm": 45, "633 nm": 50, "650 nm": 52}, "permittivity_at_633_nm": {"ε1": -2.7, "ε2": 14}, "dip_in_reflectance": {"wavelength_nm": 510, "reflectance_percent": 43}, "interband_ε2": {"0.5 eV": 44, "0.75 eV": 33, "1 eV": 27, "1.25 eV": 24, "1.5 eV": 19, "2 eV": 13, "3 eV": 16, "5 eV": 10}, "plasmonic_quality_−ε1/ε2_at_633_nm": 0.19, "colour_CIELAB": {"L*": 73, "a*": 5, "b*": 0, "C*": 5}, "sunlight_absorbed_by_an_opaque_piece_percent": 39, "daylight_through_a_10_nm_film_percent": 33, "width_of_hyperbolic_range_eV": 0.0, "absorption_of_a_small_sphere_in_water_um2_per_um3": {"400 to 700 nm": 15, "700 to 1350 nm": 6.3}, "mean_interband_ε2_from_800_to_2500_nm": 28}, "structure": {"cell": {"a": 3.009, "c": 20.951}, "sites": [["W", "6c", 0, 0, 0.0761], ["B", "6c", 0, 0, 0.1818], ["B", "6c", 0, 0, 0.332]], "relaxed_in": "r²SCAN", "starting_structure": "a calculated one from the Alexandria database"}, "ground_state": {"method": "r²SCAN", "program": "dft", "energy_above_hull_meV_per_atom": 28, "magnetic_order": "none"}, "notes_on_the_results": {"notes": ["The free electrons' plasma energy is 6.80 eV (6.1 across c and 8.0 along c). The plasmon is given for light polarised along c, where the crystal conducts best. That polarisation's ε₁ first rises through zero at 2.43 eV, but with an ε₂ of 15 that is too damped to count as a plasmon. That polarisation has no plasmon up to 24 eV.", "Up to 8 eV, the mean ε₂ of the transitions between bands has local peaks of 17 at 2.9 eV and 12 at 5.5 eV. For light polarised along c, the ε₂ of the transitions between bands is already over 1 at 0.3 eV, the lowest energy that is looked at, so no onset is given.", "At 633 nm, by axis, ε is 1.8 + 12i across c and −12 + 18i along c. Depending on the polarisation, it reflects 42% across c and 67% along c, a contrast of 25 points.", "The absorption of a small sphere of it in water has no strong, clear peak between 0.5 and 5 eV, but rises to 34 μm² per μm³ by 5 eV. The sphere's plasmon needs ε₁ near −3.5 and a small ε₂.", "From 2.85 eV to 5.30 eV, ε₁ is negative for one polarisation and positive for another, and that is the widest of several such stretches. But to count as hyperbolic it has to be larger in size than ε₂ in both, and no such range is 0.05 eV wide. Within that stretch it comes nearest at 3.84 eV, where ε is 4.2 + 9.0i across c and −3.5 + 13i along c.", "The remaining notes are on the crystal's structure and ground state.", "The crystal lies 28 meV per atom above another structure of this formula, one from our own calculations in space group P6_3/mmc."]}, "run_times": {"this_property": ["r²SCAN single point with independent-particle optics (6 atoms, 1,323 k-points, 52 bands, k·p interpolation between the k-points): 33 s on 4 vCPUs (AMD EPYC)."]}}